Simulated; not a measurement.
{"material": "amorphous Sb₁₈Se₈₂", "nominal_atomic_percent": {"Sb": 18.0, "Se": 82.0}, "how_its_cells_were_made": "A learned potential (a NEP) cooled 6 melts of about 100 atoms (starting temperature 1200 K) at 0.7 K/ps, under 0.3 GPa, and another, PET-MAD, annealed them. VASP, in r²SCAN+rVV10 without spin, then relaxed each glass's atoms and volume at 0 K. The melts were cooled under a load, which was chosen to bring six trial glasses near their measured densities. So fast a quench leaves more disorder than a real glass has, and the composition may really crystallise or unmix.", "cell": "Number 1 of 6. One cell's values scatter about the glass's.", "atoms_in_the_cell": {"Sb": 18, "Se": 82}, "structure": {"method": "A learned potential's quench, last relaxed in r²SCAN+rVV10 by our DFT code.", "cubic_cell_side_angstrom": 14.595, "positions_angstrom": {"Sb": [[4.75, 11.79, 10.13], [3.85, 13.81, 13.53], [13.16, 12.1, 8.94], [4.27, 4.59, 6.6], [9.3, 3.01, 3.26], [5.39, 2.08, 11.41], [4.55, 13.47, 4.22], [0.72, 0.5, 6.83], [2.4, 7.3, 5.15], [1.88, 11.53, 1.68], [13.53, 9.67, 2.24], [10.37, 13.33, 10.94], [4.91, 9.3, 2.74], [1.22, 10.97, 11.55], [12.78, 11.89, 13.6], [5.51, 3.6, 2.91], [5.82, 10.01, 6.45], [4.97, 4.94, 14.12]], "Se": [[12.21, 0.66, 5.2], [6.21, 1.7, 8.97], [10.1, 12.02, 2.11], [8.32, 9.96, 7.12], [1.63, 13.31, 8.48], [9.89, 7.67, 13.63], [1.41, 8.81, 13.11], [7.22, 2.79, 5.85], [4.58, 7.72, 14.24], [3.78, 0.9, 5.84], [13.33, 8.24, 5.51], [8.55, 8.54, 0.78], [7.82, 13.33, 5.91], [10.36, 11.54, 12.84], [13.2, 9.39, 14.29], [12.09, 9.63, 6.9], [6.96, 14.39, 3.95], [6.95, 10.14, 4.09], [5.24, 5.67, 4.45], [7.02, 4.83, 1.04], [6.7, 9.26, 14.24], [12.22, 12.81, 1.47], [3.36, 0.45, 11.26], [10.06, 6.19, 5.73], [5.83, 12.69, 6.95], [7.51, 12.32, 11.07], [3.92, 4.08, 10.39], [5.76, 9.42, 9.7], [6.81, 14.46, 0.03], [11.76, 2.49, 2.41], [9.98, 3.84, 11.16], [4.25, 11.41, 12.65], [1.42, 13.34, 14.45], [13.51, 10.13, 10.64], [9.49, 2.0, 5.62], [1.48, 2.19, 8.67], [12.24, 6.37, 8.84], [2.63, 10.08, 9.57], [8.41, 0.88, 9.32], [12.73, 6.72, 11.17], [1.07, 4.66, 11.3], [1.54, 4.91, 13.55], [1.26, 13.33, 3.5], [10.49, 5.52, 14.4], [4.49, 11.65, 1.59], [0.13, 12.12, 5.21], [0.36, 7.42, 2.31], [3.43, 4.43, 1.51], [9.99, 2.6, 9.16], [7.11, 6.2, 11.76], [2.98, 2.03, 3.9], [13.32, 5.73, 2.31], [3.85, 7.03, 7.35], [11.23, 8.64, 2.95], [10.82, 8.03, 8.21], [1.54, 11.42, 6.96], [13.18, 0.82, 14.16], [1.71, 2.57, 14.22], [13.27, 4.48, 11.38], [10.61, 10.69, 3.96], [0.54, 4.08, 7.65], [1.68, 4.3, 5.59], [9.59, 5.6, 3.53], [0.31, 1.5, 12.7], [12.72, 0.64, 7.48], [4.0, 0.57, 2.24], [3.42, 7.92, 12.21], [9.07, 5.9, 10.51], [3.09, 9.85, 4.48], [10.56, 11.87, 8.8], [5.41, 5.92, 10.16], [8.06, 9.9, 9.52], [11.23, 1.26, 12.89], [0.64, 7.94, 6.92], [7.22, 14.4, 12.29], [8.97, 0.26, 0.95], [13.0, 2.77, 4.36], [9.66, 2.18, 14.39], [7.93, 6.58, 6.64], [12.99, 13.98, 10.74], [12.83, 5.4, 0.01], [7.31, 4.5, 7.55]]}}, "density": {"method": "The volume that VASP's r²SCAN+rVV10 gave after the learned potential's quench.", "known_error": "It was about 4% under the measured density in 32 chalcogenide glasses and films.", "g_per_cm3": 4.63}, "thermal_conductivity": {"method": "Calculated by the harmonic theory of Allen and Feldman, in r²SCAN+rVV10 without spin, by our plane-wave PAW DFT code. That relaxed the cell's atoms again at its volume, to 0.003 eV/Å, and found its force constants by perturbation theory, at 300 eV and Γ. They were interpolated to 4×4×4 wavevectors, with the long-ranged forces of the Born charges. A mode's diffusivity sums its couplings to the others by the heat flux, and we gave that sum's delta function a Gaussian's standard deviation of 0.33 meV, which is four spacings of the lower half of the modes. The modes have Bose–Einstein statistics, and the structure is frozen at every temperature. Anharmonicity, the long free paths of sound waves, any electrons' heat and a film's interfaces are left out.", "known_error": "It usually reads low, and it failed its check on changes. For about 35 chalcogenide glasses and films at room temperature, it gave a median of about 0.75 of the measured value, and 0.6 to 1.15 for eight in ten. Most bulk selenides read about 0.7, as did Ge₂Sb₂Te₅, the best-measured film, while one laboratory's films and two Te-rich glasses mostly read high. It followed the changes among bulk Ge–Ga–Se glasses, but among like tellurides it did worse than assuming none. Other temperatures are unchecked, and many such glasses soften or crystallise below 600 K.", "at_300_k_w_per_m_k": 0.138, "along_x_y_and_z_at_300_k_w_per_m_k": [0.156, 0.124, 0.135], "by_temperature_w_per_m_k": {"100 K": 0.128, "150 K": 0.134, "200 K": 0.136, "250 K": 0.138, "300 K": 0.138, "400 K": 0.139, "500 K": 0.139, "600 K": 0.139}}, "run_times": ["r²SCAN+rVV10 relaxation, perturbation theory with a field and Allen–Feldman sums in our DFT code (100 atoms): 1,484 s on 16 vCPUs (AMD EPYC)."]}